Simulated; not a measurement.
{"formula": "AlTi4N3", "space_group": "P6_3/mmc", "property": "relaxed structure and ground state", "method": {"name": "revPBE", "program": "dft", "in_general": "The crystal is relaxed with density functional theory in a plane-wave PAW code, using revPBE, a GGA functional, with spin. DFT starts from a learned potential's guess (PET-MAD or PET-OMat) where that lies near the starting structure, and from the starting structure too where the guess goes far. A few collinear magnetic orders are tried wherever a moment survives, and the relaxation keeps the starting symmetry unless such an order lowers it. All this is at 0 K, for perfectly ordered crystals, without zero-point energy, spin–orbit coupling, a Hubbard U or long-range dispersion forces."}, "values": {"volume_Å3_per_atom": 11.54, "density_g_per_cm3": 4.68, "formation_energy_eV_per_atom": -1.343, "band_gap_eV": 0.0, "magnetic_order": "none"}, "structure": {"cell": {"a": 3.007, "c": 23.588}, "sites": [["Al", "2c", "1/3", "2/3", 0.25], ["Ti", "4e", 0, 0, 0.1541], ["Ti", "4f", "1/3", "2/3", 0.0539], ["N", "2a", 0, 0, 0], ["N", "4f", "1/3", "2/3", 0.6054]], "relaxed_in": "revPBE", "starting_structure": "a measured one from the Crystallography Open Database", "before_relaxation": {"space_group": "P6_3/mmc", "cell": {"a": 2.991, "c": 23.396}, "sites": [["Al", "2c", "1/3", "2/3", 0.25], ["Ti", "4e", 0, 0, 0.1547], ["Ti", "4f", "1/3", "2/3", 0.0542], ["N", "2a", 0, 0, 0], ["N", "4f", "1/3", "2/3", 0.605]]}}, "measured": ["Measured at an unlisted temperature: a = 2.991 Å and c = 23.396 Å (Rawn et al., Materials Research Bulletin 35, 1785, 2000; COD 1526338). The relaxed volume is 1.9% larger. In the measured cell, the relaxed fractional coordinates put every atom within 0.02 Å of its measured place."], "notes_on_the_results": {"notes": ["Relaxed AlTi₄N₃: space group P6_3/mmc, 16 atoms in the primitive cell, 11.54 Å³ per atom, 4.68 g/cm³", "Neighbours: Al has 6 Ti at 2.85 Å and 6 Al at 3.01 Å [anticuboctahedron]. Ti1 has 3 N at 2.08 Å, 3 Al at 2.85 Å and 9 Ti (3 at 2.93 and 6 at 3.01 Å). Ti2 has 6 N (3 at 2.12 and 3 at 2.15 Å) and 12 Ti (3 at 2.93, 6 at 3.01 and 3 at 3.08 Å) [TiN₆ octahedron]. N1 has 6 Ti at 2.15 Å. N2 has 6 Ti (3 at 2.08 and 3 at 2.12 Å).", "Formation energy: −1.343 eV per atom, from fcc Al (space group Fm-3m), hcp Ti (space group P6_3/mmc) and N₂ molecules.", "Magnetism: no moments. No lower state came from starting with parallel spins.", "Band gap (revPBE): none, as the valence and conduction bands overlap, by at least 0.33 eV. The density of states at the Fermi level, averaged over about 0.1 eV, is 0.17 per eV per atom."]}, "run_times": {"this_calculation": ["revPBE single point, 5 runs (16 atoms): from 4 s (288 k-points, light settings) to 21 s (288 k-points, spin-polarised, light settings) on 4 vCPUs, summing to 73 s.", "revPBE relaxation (16 atoms, 294 k-points, 6 steps): 42 s on 4 vCPUs (AMD EPYC).", "revPBE single point with band energies, 2 runs (16 atoms, 338 k-points): 6 s (bands at 122 k-points) and 12 s (bands at 363 k-points) on 16 vCPUs (AMD EPYC).", "revPBE single point with band energies, 2 runs (16 atoms, 338 k-points): 6 s (bands at 24 k-points) and 8 s (bands at 28 k-points) on 4 vCPUs (AMD EPYC).", "Together these used 13 vCPU-minutes."]}}